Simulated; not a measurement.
{"formula": "ZnFe2(AsO4)2(OH)2", "space_group": "P2_1/c", "property": "relaxed structure and formation energy", "method": {"name": "r²SCAN+U (U = 2.5 eV on Fe)", "program": "dft", "known_error": "On oxides and halides with a U in our tests, it missed measured formation enthalpies by 0.03 eV per atom and volumes by 1% on average. Its competing phases and elements may have used any of our builds. Put on one zero, their energies agreed within 0.13 meV per atom in nine of ten, but about one magnetic run in fifty ended in another state."}, "notes": ["The hull is built from a list of measured and predicted phases of these elements, in the same method. Most of those were relaxed by a learned potential and then loosely by DFT, which in a few left the potential's cell as it was.", "The energies of the metals with a U, and of O₂, F₂ and Cl₂, each have a shift that is fitted to measured formation enthalpies.", "A label such as O1 counts that element's sites, in the structure's order.", "Our list of phases has no other structure of this formula, so none was compared.", "Its gap is called direct or indirect in the zone of the magnetic cell, which is twice as large as the crystal's primitive cell and folds its bands.", "In our tests on oxides, the gap in r²SCAN with a U missed measured ones by 0.5 eV on average, and was about as often too wide as too narrow.", "r²SCAN+U can choose the wrong magnetic order, or give one to a crystal that really has none."], "structure": {"cell": {"a": 6.67, "b": 7.648, "c": 9.798, "beta": 131.22}, "sites": [["Zn", "2a", 0, 0, 0], ["Fe", "4e", 0.4664, 0.1351, 0.738], ["H", "4e", 0.3834, 0.1227, 0.0417], ["As", "4e", 0.1064, 0.6244, 0.8652], ["O", "4e", 0.2062, 0.6158, 0.7453], ["O", "4e", 0.2123, 0.0561, 0.4925], ["O", "4e", 0.2293, 0.1346, 0.7893], ["O", "4e", 0.2236, 0.6911, 0.4917], ["O", "4e", 0.3868, 0.1167, 0.1431]], "relaxed_in": "r²SCAN+U (U = 2.5 eV on Fe)", "before_relaxation": {"source": "a measured one from the Crystallography Open Database", "space_group": "P2_1/c", "cell": {"a": 6.631, "b": 7.611, "c": 9.763, "beta": 130.95}, "sites": [["Zn", "2a", 0, 0, 0], ["Fe", "4e", 0.4658, 0.1356, 0.7373], ["H", "4e", 0.414, 0.118, 0.078], ["As", "4e", 0.1094, 0.624, 0.8668], ["O", "4e", 0.2076, 0.6158, 0.7458], ["O", "4e", 0.2153, 0.0564, 0.4933], ["O", "4e", 0.2256, 0.1349, 0.7856], ["O", "4e", 0.2284, 0.6921, 0.4936], ["O", "4e", 0.3894, 0.1168, 0.1439]]}}, "values": {"formation_energy_eV_per_atom": -1.522, "energy_above_hull_meV_per_atom": 0, "band_gap_eV": 2.96, "gap_is_direct": true, "least_direct_gap_eV": 2.96, "density_g_per_cm3": 4.32, "volume_Å3_per_atom": 11.06, "magnetic_order": "antiferromagnetic", "kind_of_order_is_decided_in_this_method": true, "net_moment_μB_per_formula_unit": 0.0, "dimensions_of_bonding": 3, "is_polar": false, "nearest_neighbours_Å": {"H–O": 0.98, "As–O": 1.67, "Fe–O": 1.91, "Zn–O": 2.02}, "neighbours": {"Zn": "6 O (2 at 2.02, 2 at 2.13 and 2 at 2.16 Å) [ZnO₆ octahedron, angles 75 to 105°]", "Fe": "6 O at 1.91 to 2.13 Å [FeO₆ octahedron, uneven bonds, angles 77 to 98°]", "H": "1 O at 0.98 Å, facing 1 O at 1.96 Å (O–H···O 158°)", "As": "4 O (1 at 1.67 and 3 at 1.69 Å) [AsO₄ tetrahedron, angles 106 to 112°]", "O1 and O4": "1 As at 1.69 Å, 1 Zn at 2.02 to 2.13 Å and 1 Fe at 2.06 to 2.09 Å", "O2 and O3": "1 As at 1.67 to 1.69 Å and 1 Fe at 1.91 to 1.95 Å (As–O–Fe 126 to 142°)", "O5": "1 H at 0.98 Å, 2 Fe at 2.02 and 2.13 Å and 1 Zn at 2.16 Å"}, "shortest_distances_of_other_pairs_Å": {"Zn–Fe": 2.88, "Fe–Fe": 3.84}, "lowest_mixture_of_other_formulas": [{"formula": "FeAsO4·2H2O", "space_group": "Pbca", "share_of_atoms": 0.265, "formation_energy_eV_per_atom": -1.339}, {"formula": "Zn2(AsO4)(OH)", "space_group": "Pnnm", "share_of_atoms": 0.265, "formation_energy_eV_per_atom": -1.572, "structure_is_from": "the Materials Project"}, {"formula": "Fe4O3(AsO4)2", "space_group": "P-1", "share_of_atoms": 0.25, "formation_energy_eV_per_atom": -1.589, "structure_is_from": "the Materials Project"}, {"formula": "FeAsO4", "space_group": "P2_1/c", "share_of_atoms": 0.221, "formation_energy_eV_per_atom": -1.54, "structure_is_from": "the Materials Project"}], "energy_above_that_mixture_meV_per_atom": -15}, "measured": ["Measured at an unlisted temperature: a = 6.631 Å, b = 7.611 Å, c = 9.763 Å and β = 130.95° (Zeitschrift für Kristallographie 215, 96, 2000; COD 9011521). The relaxed volume is 1.0% larger. In the measured cell, the relaxed fractional coordinates put every atom but H within 0.03 Å of its measured place, and every H within 0.28 Å. A measured place of H is often rough, above all where it was found with X-rays, which hardly see H and put it too near the atom that it is bonded to.", "Measured: volume 10.94 Å³/atom (diffraction)."], "notes_on_the_results": {"notes": ["DFT reaches this structure both by itself and after a learned potential has taken the relaxation's first steps. No distortion of lower symmetry was looked for, except any that an order of spins or orbitals brings, so the crystal may be unstable against one.", "Through its 6 O, Zn shares faces with 2 Fe, and corners with 2 Fe and 4 As. Through its 6 O, Fe shares a face with 1 Zn, and corners with 1 Zn, 2 Fe (Fe–O–Fe 135°) and 4 As. Through its 4 O, As shares corners with 2 Zn and 4 Fe.", "The formation energy is relative to hcp Zn, Fe's fitted energy, H₂ molecules, black As (not its usual form) and O₂'s fitted energy.", "The relaxed crystal is itself among the listed phases, one from the Materials Project, and the Materials Project or the COD lists a sample in its space group.", "Occupations of the d shells' natural orbitals, out of 1 for each spin, with U = 2.5 eV on Fe: Fe, majority 1.00 × 2, 0.99 × 3 and minority 0.24, 0.23, 0.10, 0.09, 0.07."]}, "run_times": {"relaxation_and_ground_state": ["The learned potential PET-OMat, first guess at the structure, which DFT may not use (34 atoms): 11 s on 4 vCPUs (AMD EPYC).", "r²SCAN+U single point, 21 runs (spin-polarised): from 10 s (34 atoms, 32 k-points, light settings) to 52 s (68 atoms, 54 k-points) on 16 vCPUs (AMD EPYC), summing to 7.5 min.", "r²SCAN+U single point (34 atoms, 36 k-points, light settings): 27 s on 4 vCPUs (AMD EPYC).", "r²SCAN+U relaxation, 3 runs (spin-polarised): from 26 s (34 atoms, 3×3×3 k-mesh, 8 steps) to 50 s (68 atoms, 18 k-points, 6 steps) on 16 vCPUs (AMD EPYC), summing to 1.8 min.", "r²SCAN+U single point with band energies, 2 runs (68 atoms, 54 k-points, spin-polarised): 92 s (bands at 35 k-points) and 1.8 min (bands at 59 k-points) on 16 vCPUs (AMD EPYC).", "Together these used 3.4 vCPU-hours."]}}